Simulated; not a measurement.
{"material": "AlN/Al₀.₃₁₂₅Ga₀.₆₈₇₅N on AlN(0001)", "family": "junctions of wurtzite nitrides and oxides", "design": {"substrate": "AlN", "face": "0001", "first": "AlN", "second": "Al0.3125Ga0.6875N"}, "junction": "AlN/Al₀.₃₁₂₅Ga₀.₆₈₇₅N on AlN(0001)", "substrate": "AlN", "face": "0001", "method": "VASP. Each layer is strained to the substrate's lattice and relaxed in r²SCAN+rVV10. Its band edges are HSE06's, plus the shift that spin–orbit coupling gives the valence edge in r²SCAN. A superlattice of the two, relaxed in r²SCAN, lines them up. An alloy's conduction edge is the centre of its lowest unfolded valley.", "check_against_measurements": {"summary": "Against ten measured wurtzite junctions, all with GaN or ZnO as one side, changes in the barrier for holes were worse than predicting none. That comes from ScAlN on GaN, which missed a second-hand value (Jin et al., 2020, as quoted by Lonergan et al., 2026) by 0.79 eV. Our DFT code gives the same barrier within 0.01, and the cause is unchecked. Scandium was left out of these rules after that was seen. The other nine missed by 0.07 on average, where their measured barriers average only 0.11 and none is over 0.25, so they miss the bar too. Of four barriers for electrons, two came out at about half the measured value, and one at over twice it. Larger barriers are unchecked, and the gaps weren't scored.", "properties": {"barrier for electrons": {"bar": "missed, with only four measured junctions against the six needed, which were 0.18 eV off on barriers that average 0.33", "least_change_taken_as_resolved": "0.35 eV"}, "barrier for holes": {"bar": "missed, with an error in a change of 0.25 eV, or 0.09 without one junction with scandium, where predicting no change has 0.17 and the bar is half of that", "least_change_taken_as_resolved": "0.35 eV"}}, "failed": {"barrier for holes, counting one junction with scandium, which was then left out of the family": "an error in a change of 0.25 eV, against a bar of 0.09 and 0.17 for predicting no change"}}, "limits": "The atoms are at rest and the interfaces abrupt. Each layer is taken as coherent and uniform, whether or not it could be grown so. This method's gaps are mostly too small, by up to about 0.3 eV in cubic III–V compounds, 0.5 in cubic II–VI ones and 0.9 in ZnO, so it can close a narrow gap that is really open. On this polar face the layers' polarisation gives them fields. The barriers are the steps at the interfaces, without those. An alloy's small cell can split its top valence bands without any strain, which lifts its valence edge. The small cell also mixes the valleys, so the conduction edge can lie 0.3 eV above the cell's lowest level, and is then uncertain by about 0.1. The line-up is the mean over two cuts of the alloy's cell, of which the first is shown.", "definition": "A barrier is the step in energy that a carrier meets in passing from the first layer into the second, as the mean of the superlattice's two interfaces. For electrons it is the second layer's conduction edge less the first's, and for holes the first layer's valence edge less the second's.", "barriers_eV": {"HSE06": {"electrons": -1.05, "holes": -0.62}, "HSE06 with spin–orbit coupling": {"electrons": -1.05, "holes": -0.621}}, "alignment_as_calculated": "of type I, with both carriers in the second layer", "fields_along_0001_in_the_superlattices_layers_MV_per_cm": [4.5, -4.2], "first_layer": {"material": "AlN", "cell": "four atoms", "unstrained_a_by_Vegards_law_A": 3.102, "mean_strain_in_plane_percent": 0.0, "strain_along_growth_axis_percent": 0.0, "mean_tensile_stress_in_plane_GPa": 0.0, "mean_bond_lengths_A": {"Al–N": 1.888}, "band_gap_eV": {"HSE06": 5.637, "HSE06 with spin–orbit coupling": 5.636}, "HSE06_valleys_above_conduction_edge_eV": {"Γ": [-0.0], "U": [0.67, 0.67, 0.67], "K": [0.71], "M": [1.55, 1.55, 1.55]}, "r2SCAN_splitting_of_top_two_valence_bands_eV": 0.223, "structure_before_relaxing": {"cell_A": [[3.102, 0.0, 0.0], [-1.551, 2.686, 0.0], [0.0, 0.0, 4.97]], "symbols": ["Al", "N", "Al", "N"], "positions_A": [[-0.0, 1.791, 1.242], [-0.0, 1.791, 3.106], [1.551, 0.895, 3.728], [1.551, 0.895, 0.621]]}, "structure_after_relaxing": {"cell_A": [[3.102, 0.0, 0.0], [-1.551, 2.686, 0.0], [0.0, 0.0, 4.97]], "symbols": ["Al", "N", "Al", "N"], "positions_A": [[0.0, 1.791, 1.226], [-0.0, 1.791, 3.123], [1.551, 0.895, 3.711], [1.551, 0.895, 0.638]]}}, "second_layer": {"material": "Al0.3125Ga0.6875N", "cell": "one special quasirandom structure of 32 atoms", "unstrained_a_by_Vegards_law_A": 3.157, "mean_strain_in_plane_percent": -1.74, "strain_along_growth_axis_percent": 1.0, "mean_tensile_stress_in_plane_GPa": -8.4, "mean_bond_lengths_A": {"Al–N": 1.879, "Ga–N": 1.928}, "band_gap_eV": {"HSE06": 3.967, "HSE06 with spin–orbit coupling": 3.965}, "HSE06_valleys_above_conduction_edge_eV": {"Γ": [0.0], "U": [1.58, 1.57, 1.57], "K": [2.06], "M": [2.69, 2.66, 2.67]}, "r2SCAN_splitting_of_top_two_valence_bands_by_strain_and_the_cells_low_symmetry_eV": 0.011, "structure_before_relaxing": {"cell_A": [[6.204, 0.0, 0.0], [-3.102, 5.373, 0.0], [0.0, 0.0, 10.338]], "symbols": ["Al", "N", "Ga", "N", "Al", "N", "Ga", "N", "Al", "N", "Ga", "N", "Ga", "N", "Ga", "N", "Ga", "N", "Al", "N", "Ga", "N", "Ga", "N", "Al", "N", "Ga", "N", "Ga", "N", "Ga", "N"], "positions_A": [[-0.0, 1.791, 1.292], [-0.0, 1.791, 3.231], [1.551, 0.895, 3.877], [1.551, 0.895, 0.646], [-0.0, 1.791, 6.462], [-0.0, 1.791, 8.4], [1.551, 0.895, 9.046], [1.551, 0.895, 5.815], [-1.551, 4.477, 1.292], [-1.551, 4.477, 3.231], [-0.0, 3.582, 3.877], [-0.0, 3.582, 0.646], [-1.551, 4.477, 6.462], [-1.551, 4.477, 8.4], [-0.0, 3.582, 9.046], [-0.0, 3.582, 5.815], [3.102, 1.791, 1.292], [3.102, 1.791, 3.231], [4.653, 0.895, 3.877], [4.653, 0.895, 0.646], [3.102, 1.791, 6.462], [3.102, 1.791, 8.4], [4.653, 0.895, 9.046], [4.653, 0.895, 5.815], [1.551, 4.477, 1.292], [1.551, 4.477, 3.231], [3.102, 3.582, 3.877], [3.102, 3.582, 0.646], [1.551, 4.477, 6.462], [1.551, 4.477, 8.4], [3.102, 3.582, 9.046], [3.102, 3.582, 5.815]]}, "structure_after_relaxing": {"cell_A": [[6.204, 0.0, 0.0], [-3.102, 5.373, 0.0], [0.0, 0.0, 10.333]], "symbols": ["Al", "N", "Ga", "N", "Al", "N", "Ga", "N", "Al", "N", "Ga", "N", "Ga", "N", "Ga", "N", "Ga", "N", "Al", "N", "Ga", "N", "Ga", "N", "Al", "N", "Ga", "N", "Ga", "N", "Ga", "N"], "positions_A": [[-0.003, 1.79, 1.302], [-0.035, 1.771, 3.186], [1.541, 0.894, 3.872], [1.514, 0.88, 0.677], [-0.006, 1.789, 6.444], [-0.003, 1.794, 8.334], [1.541, 0.901, 9.057], [1.517, 0.913, 5.819], [-1.549, 4.478, 1.289], [-1.549, 4.48, 3.169], [0.0, 3.579, 3.861], [0.002, 3.578, 0.702], [-1.547, 4.477, 6.465], [-1.548, 4.475, 8.405], [0.002, 3.572, 9.072], [0.001, 3.543, 5.808], [3.104, 1.786, 1.308], [3.135, 1.769, 3.251], [4.662, 0.893, 3.864], [4.69, 0.877, 0.672], [3.11, 1.786, 6.451], [3.104, 1.79, 8.4], [4.663, 0.898, 9.06], [4.691, 0.913, 5.759], [1.548, 4.481, 1.301], [1.548, 4.519, 3.191], [3.101, 3.59, 3.861], [3.099, 3.619, 0.689], [1.549, 4.484, 6.453], [1.548, 4.478, 8.395], [3.1, 3.584, 9.073], [3.103, 3.585, 5.797]]}}, "superlattice_before_relaxing": {"cell_A": [[6.204, 0.0, 0.0], [-3.102, 5.373, 0.0], [0.0, 0.0, 30.409]], "symbols": ["Al", "N", "Al", "N", "Al", "N", "Al", "N", "Al", "N", "Al", "N", "Al", "N", "Al", "N", "Al", "N", "Al", "N", "Al", "N", "Al", "N", "Al", "N", "Al", "N", "Al", "N", "Al", "N", "Al", "N", "Al", "N", "Al", "N", "Al", "N", "Al", "N", "Al", "N", "Al", "N", "Al", "N", "Al", "N", "Ga", "N", "Al", "N", "Ga", "N", "Al", "N", "Ga", "N", "Ga", "N", "Ga", "N", "Ga", "N", "Al", "N", "Ga", "N", "Ga", "N", "Al", "N", "Ga", "N", "Ga", "N", "Ga", "N", "Al", "N", "Ga", "N", "Al", "N", "Ga", "N", "Ga", "N", "Al", "N", "Al", "N", "Ga", "N"], "positions_A": [[-0.0, 1.791, 1.226], [-0.0, 1.791, 3.123], [1.551, 0.895, 3.711], [1.551, 0.895, 0.638], [-0.0, 1.791, 6.196], [-0.0, 1.791, 8.093], [1.551, 0.895, 8.681], [1.551, 0.895, 5.608], [-0.0, 1.791, 11.166], [-0.0, 1.791, 13.063], [1.551, 0.895, 13.651], [1.551, 0.895, 10.578], [-1.551, 4.477, 1.226], [-1.551, 4.477, 3.123], [-0.0, 3.582, 3.711], [-0.0, 3.582, 0.638], [-1.551, 4.477, 6.196], [-1.551, 4.477, 8.093], [-0.0, 3.582, 8.681], [-0.0, 3.582, 5.608], [-1.551, 4.477, 11.166], [-1.551, 4.477, 13.063], [-0.0, 3.582, 13.651], [-0.0, 3.582, 10.578], [3.102, 1.791, 1.226], [3.102, 1.791, 3.123], [4.653, 0.895, 3.711], [4.653, 0.895, 0.638], [3.102, 1.791, 6.196], [3.102, 1.791, 8.093], [4.653, 0.895, 8.681], [4.653, 0.895, 5.608], [3.102, 1.791, 11.166], [3.102, 1.791, 13.063], [4.653, 0.895, 13.651], [4.653, 0.895, 10.578], [1.551, 4.477, 1.226], [1.551, 4.477, 3.123], [3.102, 3.582, 3.711], [3.102, 3.582, 0.638], [1.551, 4.477, 6.196], [1.551, 4.477, 8.093], [3.102, 3.582, 8.681], [3.102, 3.582, 5.608], [1.551, 4.477, 11.166], [1.551, 4.477, 13.063], [3.102, 3.582, 13.651], [3.102, 3.582, 10.578], [-0.003, 1.79, 16.213], [-0.035, 1.771, 18.097], [1.541, 0.894, 18.783], [1.514, 0.88, 15.588], [-0.006, 1.789, 21.354], [-0.003, 1.794, 23.244], [1.541, 0.901, 23.968], [1.517, 0.913, 20.729], [-1.549, 4.478, 16.199], [-1.549, 4.48, 18.08], [0.0, 3.579, 18.771], [0.002, 3.578, 15.612], [-1.547, 4.477, 21.376], [-1.548, 4.475, 23.316], [0.002, 3.572, 23.982], [0.001, 3.543, 20.719], [3.104, 1.786, 16.219], [3.135, 1.769, 18.162], [4.662, 0.893, 18.774], [4.69, 0.877, 15.583], [3.11, 1.786, 21.362], [3.104, 1.79, 23.31], [4.663, 0.898, 23.971], [4.691, 0.913, 20.669], [1.548, 4.481, 16.211], [1.548, 4.519, 18.102], [3.101, 3.59, 18.771], [3.099, 3.619, 15.6], [1.549, 4.484, 21.364], [1.548, 4.478, 23.305], [3.1, 3.584, 23.983], [3.103, 3.585, 20.707], [-0.003, 1.79, 26.545], [-0.035, 1.771, 28.429], [1.541, 0.894, 29.115], [1.514, 0.88, 25.92], [-1.549, 4.478, 26.532], [-1.549, 4.48, 28.412], [0.0, 3.579, 29.104], [0.002, 3.578, 25.945], [3.104, 1.786, 26.551], [3.135, 1.769, 28.494], [4.662, 0.893, 29.107], [4.69, 0.877, 25.915], [1.548, 4.481, 26.544], [1.548, 4.519, 28.434], [3.101, 3.59, 29.104], [3.099, 3.619, 25.932]]}, "superlattice_after_relaxing": {"cell_A": [[6.204, 0.0, 0.0], [-3.102, 5.373, 0.0], [0.0, 0.0, 30.409]], "symbols": ["Al", "N", "Al", "N", "Al", "N", "Al", "N", "Al", "N", "Al", "N", "Al", "N", "Al", "N", "Al", "N", "Al", "N", "Al", "N", "Al", "N", "Al", "N", "Al", "N", "Al", "N", "Al", "N", "Al", "N", "Al", "N", "Al", "N", "Al", "N", "Al", "N", "Al", "N", "Al", "N", "Al", "N", "Al", "N", "Ga", "N", "Al", "N", "Ga", "N", "Al", "N", "Ga", "N", "Ga", "N", "Ga", "N", "Ga", "N", "Al", "N", "Ga", "N", "Ga", "N", "Al", "N", "Ga", "N", "Ga", "N", "Ga", "N", "Al", "N", "Ga", "N", "Al", "N", "Ga", "N", "Ga", "N", "Al", "N", "Al", "N", "Ga", "N"], "positions_A": [[-0.006, 1.788, 1.228], [-0.003, 1.79, 3.121], [1.552, 0.897, 3.719], [1.549, 0.893, 0.656], [0.001, 1.791, 6.212], [0.001, 1.79, 8.103], [1.552, 0.895, 8.701], [1.551, 0.896, 5.611], [0.0, 1.792, 11.188], [0.001, 1.793, 13.078], [1.548, 0.895, 13.678], [1.552, 0.895, 10.592], [-1.55, 4.477, 1.241], [-1.55, 4.477, 3.129], [0.001, 3.582, 3.722], [-0.001, 3.583, 0.649], [-1.551, 4.477, 6.21], [-1.551, 4.477, 8.101], [0.0, 3.582, 8.699], [0.001, 3.581, 5.613], [-1.55, 4.476, 11.191], [-1.549, 4.475, 13.082], [0.001, 3.581, 13.687], [-0.0, 3.582, 10.589], [3.109, 1.788, 1.222], [3.105, 1.789, 3.117], [4.653, 0.896, 3.725], [4.656, 0.894, 0.596], [3.102, 1.791, 6.212], [3.102, 1.791, 8.103], [4.653, 0.895, 8.701], [4.653, 0.895, 5.615], [3.102, 1.791, 11.192], [3.102, 1.791, 13.086], [4.656, 0.893, 13.674], [4.653, 0.895, 10.592], [1.551, 4.484, 1.228], [1.551, 4.48, 3.121], [3.101, 3.581, 3.719], [3.103, 3.586, 0.655], [1.552, 4.477, 6.212], [1.552, 4.477, 8.103], [3.103, 3.581, 8.701], [3.102, 3.581, 5.612], [1.55, 4.476, 11.188], [1.549, 4.475, 13.078], [3.101, 3.584, 13.68], [3.103, 3.581, 10.592], [-0.003, 1.789, 16.185], [-0.035, 1.771, 18.08], [1.54, 0.894, 18.761], [1.517, 0.878, 15.567], [-0.006, 1.789, 21.338], [-0.003, 1.794, 23.237], [1.54, 0.902, 23.956], [1.516, 0.913, 20.719], [-1.549, 4.477, 16.18], [-1.549, 4.479, 18.068], [0.0, 3.578, 18.748], [0.002, 3.58, 15.587], [-1.546, 4.477, 21.359], [-1.548, 4.476, 23.31], [0.002, 3.572, 23.969], [0.0, 3.543, 20.708], [3.105, 1.787, 16.201], [3.135, 1.769, 18.151], [4.663, 0.893, 18.754], [4.687, 0.875, 15.558], [3.11, 1.785, 21.343], [3.104, 1.79, 23.304], [4.662, 0.899, 23.959], [4.691, 0.913, 20.659], [1.549, 4.48, 16.189], [1.548, 4.518, 18.089], [3.1, 3.59, 18.752], [3.1, 3.619, 15.571], [1.548, 4.484, 21.347], [1.547, 4.479, 23.299], [3.099, 3.584, 23.967], [3.103, 3.585, 20.698], [-0.003, 1.791, 26.54], [-0.036, 1.772, 28.436], [1.543, 0.893, 29.108], [1.513, 0.881, 25.92], [-1.55, 4.478, 26.52], [-1.551, 4.479, 28.408], [-0.0, 3.583, 29.096], [0.002, 3.578, 25.944], [3.104, 1.789, 26.54], [3.135, 1.772, 28.493], [4.659, 0.892, 29.099], [4.69, 0.878, 25.915], [1.549, 4.481, 26.534], [1.55, 4.519, 28.432], [3.101, 3.591, 29.104], [3.098, 3.62, 25.927]]}, "run_times": ["r²SCAN+rVV10 relaxation of a strained layer in VASP, 2 runs (4 to 32 atoms): 98 to 805 s each on 16 vCPUs (AMD EPYC, Intel Xeon).", "r²SCAN and HSE06 levels of a strained layer in VASP, 2 runs (4 to 32 atoms): 66 to 1,701 s each on 16 vCPUs (AMD EPYC, Intel Xeon).", "r²SCAN levels of a strained layer, without and with spin–orbit coupling, in VASP, 2 runs (4 to 32 atoms): 37 to 857 s each on 16 vCPUs (Intel Xeon).", "r²SCAN relaxation of the superlattice in VASP, 2 runs (96 atoms): 1,010 to 2,033 s each on 60 vCPUs (AMD EPYC, Intel Xeon)."]}